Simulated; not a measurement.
{"formula": "PdBi4", "space_group": "P4/nbm", "property": "optical response and colour of a metal", "method": {"name": "r²SCAN+rVV10", "program": "dft", "known_error": "In our tests on 21 metals, its reflectance near 633 nm missed the measured one by 4 percentage points in the median, but by 19 to 28 in copper, TiN and AuAl₂, and in an earlier test by 38 in VN."}, "notes": ["The spectrum is that of independent particles, without local fields or spin–orbit coupling. The free electrons' damping isn't calculated, but taken as 0.1 eV. The transitions between bands are smeared by 0.1 eV, and their lifetimes, which would smooth peaks and dips, are left out.", "A reflectance is a flat surface's at normal incidence, and the colour is that of its mirror reflection in daylight. They and ε are means over polarisations. The film is free-standing and has that mean ε, and the sunlight is AM1.5G. The sphere is far smaller than the wavelength, and a value for a range is a mean over photon energy. The dip is the lowest clear local minimum from 390 to 750 nm, and its place is only rough.", "The lowest plasmon is taken as the first energy at which ε₁ rises through zero with an ε₂ under 2, or under 5 if that zero is sharp. The strongest peak of energy loss can lie far higher. Over 8 eV ε₁ often grazes zero, so the plasmon can be many eV wide, and another zero could have counted. Its energy hasn't been tested against measurement."], "structure": {"origin_choice": 2, "cell": {"a": 6.685, "c": 6.215}, "sites": [["Pd", "2a", 0.25, 0.25, 0], ["Bi", "8m", 0.0714, 0.9286, 0.2561]], "relaxed_in": "r²SCAN+rVV10", "starting_structure": "a calculated one, made by putting other elements into a structure from the Materials Project or the Crystallography Open Database and relaxing it with the learned potential PET-OMat"}, "values": {"unscreened_plasma_energy_of_free_electrons_eV": 5.35, "least_unscreened_plasma_energy_over_polarisations_eV": 5.23, "polarisation_of_plasmon_and_onset": "none, as they are those of the mean ε", "lowest_plasmon_eV": 14.68, "interband_onset_eV": null, "reflectance_percent": {"450 nm": 63, "550 nm": 67, "633 nm": 66, "650 nm": 65}, "permittivity_at_633_nm": {"ε1": -5.5, "ε2": 33}, "dip_in_reflectance": {"wavelength_nm": 700, "reflectance_percent": 63}, "interband_ε2": {"0.5 eV": 87, "0.75 eV": 60, "1 eV": 50, "1.25 eV": 40, "1.5 eV": 30, "2 eV": 32, "3 eV": 20, "5 eV": 5.1}, "plasmonic_quality_−ε1/ε2_at_633_nm": 0.17, "colour_CIELAB": {"L*": 85, "a*": -1, "b*": 3, "C*": 3}, "sunlight_absorbed_by_an_opaque_piece_percent": 32, "daylight_through_a_10_nm_film_percent": 14, "width_of_hyperbolic_range_eV": 0.0, "absorption_of_a_small_sphere_in_water_um2_per_um3": {"400 to 700 nm": 11, "700 to 1350 nm": 3.6}, "mean_interband_ε2_from_800_to_2500_nm": 51}, "ground_state": {"method": "r²SCAN+rVV10", "program": "dft", "energy_above_hull_meV_per_atom": 56, "magnetic_order": "none"}, "notes_on_the_results": {"notes": ["The free electrons' plasma energy is 5.35 eV (5.2 across c and 5.6 along c). With the transitions between bands, the lowest plasmon lies at 14.68 eV, where the mean ε₁ rises through zero and ε₂, with the free electrons' part, is 0.71.", "The mean ε₂ of the transitions between bands is already over 1 at 0.3 eV, the lowest energy that is looked at, so no onset is given. A clear window, in which it stays under 1 just above the plasmon, is looked for only where the plasmon lies under 5 eV.", "At 633 nm, depending on the polarisation, it reflects 65% across c and 68% along c, a contrast of 3 points.", "The absorption of a small sphere of it in water has no strong, clear peak between 0.5 and 5 eV, but rises to 80 μm² per μm³ by 5 eV. The sphere's plasmon needs ε₁ near −3.5 and a small ε₂.", "From 1.64 eV to 1.92 eV, ε₁ is negative for one polarisation and positive for another. But to count as hyperbolic it has to be larger in size than ε₂ in both, and no such range is 0.05 eV wide. Within that stretch it comes nearest at 1.80 eV, where ε is 5.3 + 35i across c and −14 + 20i along c."]}, "run_times": {"this_property": ["r²SCAN+rVV10 single point with independent-particle optics (10 atoms, 250 k-points, 166 bands, k·p interpolation between the k-points): 2.7 min on 4 vCPUs (AMD EPYC)."]}}